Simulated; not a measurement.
{"formula": "CuNiSbS4", "space_group": "Imma", "property": "relaxed structure and formation energy", "method": {"name": "r²SCAN", "program": "dft", "known_error": "On compounds other than oxides and halides in our tests, it missed measured formation enthalpies by 0.06 eV per atom and volumes by 1.6% on average. Its competing phases and elements may have used any of our builds. Put on one zero, their energies agreed within 0.13 meV per atom in nine of ten, but about one magnetic run in fifty ended in another state."}, "notes": ["A learned potential took the relaxation's first steps, and DFT finished it. No distortion of lower symmetry was looked for, except any that an order of spins or orbitals brings, so the crystal may be unstable against one.", "The values with spin–orbit coupling rest on a further run, with no atom moved and the spins started along c. All the others leave it out.", "The hull is built from a list of measured and predicted phases of these elements, in the same method. Most of those were relaxed by a learned potential and then loosely by DFT, which in a few left the potential's cell as it was.", "In our tests the cohesive energies of 22 transition metals missed by 0.4 eV per atom on average, and a compound carries its elements' errors in proportion.", "A label such as S1 counts that element's sites, in the structure's order.", "Our list of phases has no other structure of this formula, so none was compared.", "Its gap is called direct or indirect in the zone of the magnetic cell, which is twice as large as the crystal's primitive cell and folds its bands.", "r²SCAN can choose the wrong magnetic order, or give one to a crystal that really has none."], "caution": "Some of these results are doubtful; see the notes after them.", "values": {"formation_energy_eV_per_atom": -0.351, "energy_above_hull_meV_per_atom": 25, "cohesive_energy_eV_per_atom": 3.62, "band_gap_eV": 0.12, "gap_is_direct": true, "least_direct_gap_eV": 0.12, "density_g_per_cm3": 4.77, "volume_Å3_per_atom": 18.5, "magnetic_order": "antiferromagnetic", "kind_of_order_is_decided_in_this_method": true, "net_moment_μB_per_formula_unit": 0.0, "formation_energy_with_spin_orbit_eV_per_atom": -0.347, "band_gap_with_spin_orbit_eV": 0.12, "dimensions_of_bonding": 3, "is_polar": false, "nearest_neighbours_Å": {"Cu–S": 2.26, "Ni–S": 2.42, "Sb–S": 2.49}, "neighbours": {"Cu": "4 S (2 at 2.26 and 2 at 2.33 Å) [CuS₄ tetrahedron, angles 97 to 124°]", "Ni": "6 S (4 at 2.42 and 2 at 2.43 Å) [NiS₆ octahedron, angles 85 to 95°]", "Sb": "6 S (2 at 2.49 and 4 at 2.57 Å) [SbS₆ octahedron, angles 85 to 95°]", "S1": "1 Cu at 2.26 Å, 2 Ni at 2.42 Å and 1 Sb at 2.49 Å", "S2": "1 Cu at 2.33 Å, 1 Ni at 2.43 Å and 2 Sb at 2.57 Å"}, "shortest_distances_of_other_pairs_Å": {"Ni–Ni": 3.56, "Ni–Sb": 3.57, "Sb–Sb": 3.64, "Cu–Sb": 3.98}, "lowest_mixture_of_other_formulas": [{"formula": "Cu9Sb4S12", "space_group": "R3", "share_of_atoms": 0.397, "formation_energy_eV_per_atom": -0.347, "structure_is_by_analogy": true}, {"formula": "NiS2", "space_group": "Pa-3", "share_of_atoms": 0.321, "formation_energy_eV_per_atom": -0.429, "structure_is_from": "the Materials Project"}, {"formula": "Sb2S3", "space_group": "Pnma", "share_of_atoms": 0.198, "formation_energy_eV_per_atom": -0.304, "structure_is_from": "the Materials Project"}, {"formula": "Ni3S4", "space_group": "Fd-3m", "share_of_atoms": 0.083, "formation_energy_eV_per_atom": -0.484, "structure_is_from": "the Materials Project"}], "energy_above_that_mixture_meV_per_atom": 25}, "structure": {"cell": {"a": 7.115, "b": 7.276, "c": 10.009}, "sites": [["Cu", "4e", 0, 0.25, 0.6464], ["Ni", "4c", 0.25, 0.25, 0.25], ["Sb", "4a", 0, 0, 0], ["S", "8h", 0, 0.0248, 0.2478], ["S", "8i", 0.2456, 0.25, 0.4927]], "relaxed_in": "r²SCAN", "before_relaxation": {"source": "a calculated one from the Alexandria database", "space_group": "Imma", "cell": {"a": 7.176, "b": 7.26, "c": 10.031}, "sites": [["Cu", "4e", 0, 0.25, 0.6407], ["Ni", "4c", 0.25, 0.25, 0.25], ["Sb", "4a", 0, 0, 0], ["S", "8h", 0, 0.0287, 0.2545], ["S", "8i", 0.2407, 0.25, 0.4833]]}}, "notes_on_the_results": {"notes": ["Through its 4 S, Cu shares corners with 6 Ni and 6 Sb. Through its 6 S, Ni shares edges with 2 Ni and 4 Sb, and corners with 6 Cu. Through its 6 S, Sb shares edges with 4 Ni and 2 Sb, and corners with 6 Cu.", "The formation energy is relative to fcc Cu, ferromagnetic fcc Ni, rhombohedral Sb and orthorhombic S₈.", "Spin–orbit coupling changes the gap by at most a third, and on average narrows the direct gaps by under a third of the least one, so the bands are taken not to be inverted by it. Its band edges weren't searched for again with spin–orbit coupling, so its gap with that may be too wide.", "Calculated moments can open a gap as narrow as this crystal's in one that is really a metal, as r²SCAN's do in TaSe₂, though a real gap may also be wider."]}, "run_times": {"relaxation_and_ground_state": ["The learned potential PET-OMat, first guess at the structure, which DFT may not use (14 atoms): 9 s on 4 vCPUs (AMD EPYC).", "r²SCAN single point, 2 runs (14 atoms): 13 s (192 k-points, light settings) and 15 s (48 k-points, spin-polarised) on 4 vCPUs (AMD EPYC).", "r²SCAN single point, 13 runs (spin-polarised): from 9 s (14 atoms, 192 k-points, light settings) to 59 s (56 atoms, 54 k-points, light settings) on 16 vCPUs (AMD EPYC), summing to 5.3 min.", "r²SCAN relaxation, 2 runs (spin-polarised): 27 s (14 atoms, 144 k-points, 7 steps) and 41 s (28 atoms, 72 k-points, 5 steps) on 16 vCPUs (AMD EPYC).", "r²SCAN single point with band energies, 3 runs (28 atoms, spin-polarised): from 20 s (24 k-points, bands at 15 k-points) to 66 s (72 k-points, bands at 70 k-points) on 16 vCPUs (AMD EPYC), summing to 1.9 min.", "r²SCAN+SOC single point with band energies (28 atoms, 24 k-points, bands at 15 k-points): 63 s on 16 vCPUs (AMD EPYC).", "Together these used 2.5 vCPU-hours."]}}